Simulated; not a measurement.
{"formula": "C22H28N2O4", "space_group": "P-1", "property": "orbital make-up of the electronic states", "method": {"name": "r²SCAN+rVV10, with Löwdin's projections of the states", "program": "our DFT code", "known_error": "In our tests on 61 crystals, our DFT code and VASP agreed within 0.05 eV on a centre and 1 point on a share nine times in ten, but another choice of orbitals often changes a share by 10 to 60% of itself, and typically moves a centre by 0.1 eV, or by 0.3 for an early metal's d and 0.7 for a metal's p."}, "notes": ["Our DFT code projects the states on free atoms' orbitals, made orthogonal by Löwdin's method, and our own script averages over energy, so counts and shares are approximate.", "A shell's centre is the mean energy of the middle 80% of its filled states, over all its element's atoms, and its marks are the means around their 10% and 90% points. Its count includes its share of the bonds, so a formally empty shell has one too.", "Energies are from the valence-band top, and states are counted down to −12 eV. A shell may have gaps between its marks, so its centre is a mean and needn't be a level. Weight in a distant band can pull a mark far out, and the centre too.", "The shares of the highest filled and the lowest empty state are means over any states that are degenerate with them. Those within 0.3 eV can differ, since a flatter band nearby can outweigh that state.", "The rest of the states lies in shells that aren't named, such as most elements' outer s, or in no orbital, as between the atoms.", "The remaining notes are on the crystal's structure and ground state.", "In a crystal of molecules, the gap in r²SCAN+rVV10 was typically 35 to 45% narrower than by G₀W₀ in our tests."], "caution": "Some of these results are doubtful; see the notes after them.", "values": {"filled_shells": {"C 2p": {"electrons_per_atom": 2.8, "centre_eV": -5.32, "lower_mark_eV": -9.4, "upper_mark_eV": -1.8}, "H 1s": {"electrons_per_atom": 0.7, "centre_eV": -5.76, "lower_mark_eV": -10.3, "upper_mark_eV": -2.7}, "O 2p": {"electrons_per_atom": 4.5, "centre_eV": -4.94, "lower_mark_eV": -9.3, "upper_mark_eV": -1.2}, "N 2p": {"electrons_per_atom": 3.5, "centre_eV": -4.08, "lower_mark_eV": -8.6, "upper_mark_eV": -1.1}}, "shares_within_0.3_eV_of_the_valence_band_top_percent": {"C 2p": 62, "O 2p": 33, "H 1s": 2, "N 2p": 2, "the rest": 2}, "shares_within_0.3_eV_of_the_conduction_band_bottom_percent": {"C 2p": 63, "N 2p": 25, "O 2p": 5, "H 1s": 4, "the rest": 4}, "shares_of_the_highest_filled_state_percent": {"C 2p": 60, "O 2p": 35, "H 1s": 2, "N 2p": 2, "the rest": 2}, "shares_of_the_lowest_empty_state_percent": {"C 2p": 61, "N 2p": 27, "H 1s": 4, "O 2p": 4, "the rest": 5}}, "structure": {"cell": {"a": 6.761, "b": 6.849, "c": 10.541, "alpha": 92.81, "beta": 99.28, "gamma": 101.68}, "sites": [["C", "2i", 0.012, 0.1618, 0.3465], ["C", "2i", 0.052, 0.6609, 0.677], ["C", "2i", 0.1042, 0.5003, 0.0399], ["C", "2i", 0.1163, 0.0234, 0.701], ["C", "2i", 0.1532, 0.2936, 0.0363], ["C", "2i", 0.2485, 0.6674, 0.7488], ["C", "2i", 0.2687, 0.5454, 0.4224], ["C", "2i", 0.3084, 0.0308, 0.7719], ["C", "2i", 0.363, 0.7662, 0.4405], ["C", "2i", 0.3775, 0.8539, 0.7964], ["C", "2i", 0.4195, 0.1396, 0.132], ["H", "2i", 0.0395, 0.1876, 0.0766], ["H", "2i", 0.0653, 0.1609, 0.6816], ["H", "2i", 0.1089, 0.5557, 0.1398], ["H", "2i", 0.1616, 0.1657, 0.403], ["H", "2i", 0.1455, 0.2388, 0.9358], ["H", "2i", 0.2242, 0.6025, 0.0027], ["H", "2i", 0.2757, 0.477, 0.5144], ["H", "2i", 0.29, 0.8435, 0.5066], ["H", "2i", 0.3205, -0.0086, 0.1005], ["H", "2i", 0.3453, 0.4663, 0.3585], ["H", "2i", 0.3472, 0.8322, 0.3482], ["H", "2i", 0.4088, 0.1734, 0.8089], ["H", "2i", 0.4524, 0.5373, 0.8243], ["H", "2i", 0.4737, 0.2094, 0.5206], ["O", "2i", 0.0587, 0.5257, 0.3636], ["O", "2i", 0.3079, 0.4954, 0.7692], ["N", "2i", 0.3577, 0.3012, 0.1074]], "relaxed_in": "r²SCAN+rVV10", "starting_structure": "a measured one from the Crystallography Open Database"}, "ground_state": {"method": "r²SCAN+rVV10", "program": "our DFT code", "energy_above_hull_meV_per_atom": 173, "magnetic_order": "none"}, "notes_on_the_results": {"notes": ["What a shell has below the lowest energy that is counted, as in the 2s bands of N, O and F, is left out, so its count can be short. That limit may run through a band here, so the marks and centres of H 1s may depend on it."]}, "run_times": {"this_property": ["Our DFT code, r²SCAN+rVV10 single point with density of states (56 atoms, 48 k-points, 486-point k-mesh for the density of states): 1.9 min on 16 vCPUs (AMD EPYC)."]}}